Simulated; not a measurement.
{"formula": "SrPb3Br8", "space_group": "R-3m", "property": "refractive index and optical absorption", "method": {"name": "r²SCAN+rVV10 by independent particles, moved to HSE06's gap, without excitons, local fields, phonons or spin–orbit coupling", "program": "dft", "known_error": "In our tests on 54 crystals with direct gaps over 1.2 eV, it missed the refractive index measured below the gap by 3% on average, while Abbe numbers were about a quarter too high, and absorption near the edge was often only half the measured."}, "notes": ["Local fields would lower the index and the absorption most for light polarised perpendicular to its layers. In our tests on four layered semiconductors, that index less the one within the layers was 0.2 to 0.6 too high, so a large birefringence may be half the real one, and a small one many times too small or of the wrong sign. If p, d or f levels of Pb form a band edge, spin–orbit coupling mixes them, which can brighten a weak or forbidden transition, though not one that parity forbids, and can shrink the spread between polarisations.", "The onsets share the error of HSE06's gap. In our tests on ten halides of Tl or Pb, HSE06 without spin–orbit coupling missed the measured gap by 0.3 eV on average, either way.", "In our tests on five halides of Tl or Pb, HSE06's gap with the coupling was 0.4 to 1.0 eV narrower than the measured one.", "Coordinates of k are in the reciprocal axes of the conventional cell.", "The remaining notes are on the crystal's structure and ground state.", "Without spin–orbit coupling, the gap in r²SCAN+rVV10 of a halide of Tl or Pb is typically about 10% too narrow.", "With spin–orbit coupling a gap in r²SCAN+rVV10 is usually too narrow, so it needn't be nearer the real one than the gap without."], "caution": "Some of these results are doubtful; see the notes after them.", "values": {"refractive_index_at_long_wavelengths": 2.07, "electronic_permittivity": 4.3, "refractive_index_at_589_nm": 2.16, "refractive_index_at_589_nm_by_polarisation": {"across c": 2.19, "along c": 2.09}, "birefringence_at_long_wavelengths": 0.088, "birefringence_at_589_nm": 0.099, "abbe_number": 17, "onset_of_direct_absorption_at_1_per_μm_eV": 3.91, "onset_above_band_gap_eV": 0.26, "onset_of_direct_absorption_at_10_per_μm_eV": 4.74, "direct_absorption_at_589_nm_per_μm": 0, "efficiency_of_an_ideal_solar_cell_0.5_μm_thick_by_direct_absorption_percent": 0.1}, "structure": {"cell": {"a": 8.973, "c": 18.264}, "sites": [["Sr", "3a", 0, 0, 0], ["Pb", "9e", 0.5, 0, 0], ["Br", "6c", 0, 0, 0.2447], ["Br", "18h", 0.1662, 0.8338, 0.5794]], "relaxed_in": "r²SCAN+rVV10", "starting_structure": "a calculated one from the Alexandria database"}, "ground_state": {"method": "r²SCAN+rVV10", "program": "dft", "energy_above_hull_meV_per_atom": 42, "magnetic_order": "none"}, "notes_on_the_results": {"notes": ["Every transition is moved up by 0.51 eV, which makes the least direct gap 3.82 eV, as in HSE06. The band gap in HSE06 is 3.66 eV, and without phonons nothing is absorbed between the two.", "The transition across r²SCAN+rVV10's least direct gap, at the zone-boundary point k = (0, 0, 1.5), is weak: its Kane energy 2|p|²/m is 0.85 eV, as a mean over polarisations (0.00 across c and 2.6 along c). The first transition at that point whose mean Kane energy is 1 eV or more lies 1.11 eV higher.", "Some polarisation reaches 1 per μm at 3.83 eV, and at 4.18 eV all of them do, a spread of 0.35 eV. By axis, it is first reached at 4.18 eV across c and 3.83 eV along c.", "Up to 11 eV, the mean ε₂, smoothed by 0.1 eV, has peaks of 10 at 5.7 eV and 2.4 at 8.8 eV.", "Spin–orbit coupling, which is left out, narrows the least direct gap by 0.54 eV, and may move the onsets by as much. A solar cell's efficiency could be far from this one."]}, "run_times": {"this_property": ["HSE06 single point with band energies (12 atoms, 16 k-points, bands at 3 k-points): 19 s on 16 vCPUs (AMD EPYC).", "r²SCAN+rVV10 single point with independent-particle optics (12 atoms, 50 k-points, 132 bands, k·p interpolation between the k-points): 51 s on 4 vCPUs (AMD EPYC).", "r²SCAN+rVV10 single point with independent-particle optics (12 atoms, 50 k-points, 1 k-point for the optics, 35 empty bands): 27 s on 4 vCPUs (AMD EPYC).", "Together these used 10 vCPU-minutes."]}}